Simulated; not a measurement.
{"formula": "Sc2SeS2", "space_group": "Immm", "property": "core-level binding energy in X-ray photoemission", "of": {"line": "Sc 2p3/2"}, "method": {"name": "HSE06 without the valence electrons' spin–orbit coupling, with a core electron taken out of one atom in a supercell of 40 atoms, and the valence electrons relaxed (ΔSCF)", "program": "dft", "known_error": "In our tests without moments, this calculation in HSE06 missed 25 measured lines of B to Ti by 0.45 eV on average, mostly on the low side."}, "notes": ["The hole leaves the supercell charged. The DFT code adds 0.27 eV for its periodic images, with the electrons' permittivity of 7.1 to 8.4 that it gives in r²SCAN.", "Counted from the valence band's top, an energy tells as much of that top as of the atom's charge, and a spectrum that is counted from the Fermi level would lie higher.", "The energies are the calculation's own, with no measured line to set their scale. In the supercell, the DFT code's search for a lower state of the electrons was off. Satellites, vibrations and surfaces are left out.", "The remaining notes are on the crystal's structure and ground state.", "The gap in r²SCAN is typically 20 to 30% too narrow, by our tests."], "structure": {"cell": {"a": 3.765, "b": 5.112, "c": 11.86}, "sites": [["Sc", "4i", 0, 0, 0.1631], ["Se", "2b", 0, 0.5, 0.5], ["S", "4j", 0.5, 0, 0.3098]], "relaxed_in": "r²SCAN", "starting_structure": "a calculated one, made by putting other elements into a structure from the Materials Project or the Crystallography Open Database and relaxing it with the learned potential PET-OMat"}, "values": {"binding_energy_from_the_valence_band_top_eV": 399.22, "counted_from": "the valence band's top"}, "ground_state": {"method": "r²SCAN", "program": "dft", "energy_above_hull_meV_per_atom": 13, "magnetic_order": "none"}, "notes_on_the_results": {"notes": ["The same calculation in plain r²SCAN gives 401.76 eV. Part of that difference is the core's own, and alike in all of the element's crystals."]}, "run_times": {"this_property": ["HSE06 single point (5 atoms, 64 k-points): 9 s on 16 vCPUs (AMD EPYC).", "r²SCAN DFPT permittivity and Born charges with their ground state (5 atoms, 200 k-points, further k-points of its own for the field's response): 11 s on 16 vCPUs (AMD EPYC).", "pydefect, image-charge correction: 2 s on 4 vCPUs (Intel Xeon).", "HSE06 ΔSCF core-level binding energy from a ground state and a spin-polarised core-hole run (40 atoms, 8 k-points): 14 min on 32 vCPUs (AMD EPYC).", "r²SCAN single point (5 atoms, 64 k-points): 4 s on 4 vCPUs (AMD EPYC).", "r²SCAN ΔSCF core-level binding energy from a ground state and a spin-polarised core-hole run (40 atoms, 8 k-points): 86 s on 16 vCPUs (AMD EPYC).", "Together these used 7.7 vCPU-hours."]}}